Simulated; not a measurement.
{"property": "capture of carriers at a defect's level", "host": "α-quartz SiO₂", "formula": "SiO2", "space_group": "P3_221", "defect": "C on a site of Si next to P on a site of Si", "symbol": "C_Si–P_Si", "level": "(+1/0)", "series": ["Capture at the levels of C_Si–P_Si in α-quartz SiO₂", "Capture at the (+1/0) level of C_Si in α-quartz SiO₂, alone and with a neighbouring defect", "Capture at the (+1/0) level of P_Si in α-quartz SiO₂, alone and with a neighbouring defect"], "method": "Every value is calculated by DFT, and not measured, in our plane-wave PAW DFT code. Each is under its method's name: the screened hybrid HSE06; DD-r²SCAN, which is r²SCAN with a share of 1/ε∞ = 0.417 of unscreened exact exchange; the middle-range hybrid HISS; or plain r²SCAN, whose gap is too narrow. The cell has 144 sites, on r²SCAN's lattice, with one mean-value k-point and smooth cutoffs centred on 510 eV (HSE06 and HISS) and 540 eV (DD-r²SCAN and r²SCAN). Each charge's start came from a search of many sites, shapes and spins in r²SCAN and HSE06, on an earlier build. HSE06 relaxed those starts. To find two states that a downhill path joins, one charge's structure is then given the other charge and relaxed. Each method relaxed both states at those spins, and followed each along the line through the minima, with closed shells kept unpolarised. Lower electronic states were searched for at both minima's structures, and not at the other points. The points take a looser SCF tolerance than the default, which moved a test's energy by under 0.2 meV. Where the carrier leaves its orbital on the defect, the difference of the two curves is extended as a straight line. Levels have Kumagai and Oba's correction (Phys. Rev. B 89, 195205), and count from that method's own band edges. The ions beyond the cell are added, as a second vibration that a point charge displaces, to the relaxation energies, Huang–Rhys factors, light, barriers and cross-sections. Cross-sections follow Alkauskas, Yan and Van de Walle (Phys. Rev. B 90, 075202), on each method's anharmonic curves. All take HSE06's electron–phonon coupling with the bands within 26 meV of the edge, uncorrected for the cell's charge, and a point charge's Sommerfeld factor at HSE06's harmonic mean mass. That analysis is by our own code. There is no spin–orbit coupling, dispersion term, vibrational entropy or narrowing of the gap by vibrations.", "lab_check": {"result": "This kind missed most of the marks that were set before it was compared with measurements. Only its levels passed. The figures are HSE06's, mostly for Si, Ge and GaN, and no gate oxide or silicon nitride was checked.", "levels": "Passed in HSE06 and DD-r²SCAN, and missed in the other two. 55 of 57 were found, and missed by 0.13 eV on average (10% of the gap), and by up to 0.67. DD-r²SCAN's missed by 0.13, HISS's by 0.18 and r²SCAN's by 0.28. Differences within a host missed by 0.14 eV, which is 90% of their mean size, though those over 0.2 eV had the right sign in 93% of pairs. The only three in oxides (Ga₂O₃ and ZnO) were all about 0.4 eV too shallow (34 to 71% of their depth). HSE06's gaps of GaN and AlN are 8% too narrow, and the other hybrids' 5 to 16% too wide. Oxides' gaps may be further off.", "relaxation_energies": "Missed. 20 were too large by 0.17 eV on average (53% of the measured mean), as an offset and not a factor, and the other hybrids' were larger still. In GaN about 0.07 eV of that comes from how the measured ones are defined. Changes within a host were good to 28%, and those over 0.1 eV had the right sign in 96% of pairs. Ten phonon energies were 37% too low, largely as they leave out the ions beyond the cell.", "light": "Missed. All 16 energies were too low, by 0.45 eV on average (17%; DD-r²SCAN's missed by 12% and HISS's by 11%) and by up to 1.3 in ZnO, though changes over 0.2 eV within a host all had the right sign. Ten widths in GaN were within 11% on average, but their order was unreliable.", "cross_sections": "Missed badly. 30 of 44 got a value. The 16 that release under three times their relaxation energy were off by a median factor of 10, and by up to 10⁵. The other 14 were off by a median factor of about 6,000, and by up to 10¹⁰ or more, nearly all too low, as were all 7 at attractive centres.", "barriers": "Missed. The cross-sections' own had a value for only 11, which missed by 0.02 eV on average, or as much as their size. Of the 16 classical barriers on the curves, 8 were under 0.1 eV, and the rest were 0.12 to 2.3 eV. So a high barrier or a small cross-section here doesn't show that the real capture is slow."}, "known_error": "A random sample, of 69 levels of 25 defects, was repeated in HSE06 in a cell about twice as large, at one k-point. In gaps over 2 eV the levels moved by 0.3% of the gap on average, the relaxation energies by 1.5% of their mean and the barriers by 5% of theirs. In narrower gaps those were 1.3%, 7% and 27%, the last mostly in a few cases. Cross-sections typically moved under twofold, but at worst by over 10⁵ (in Ge). By the later, fuller set of those repeats, about one in nine distances between the minima, and one in seven Huang–Rhys factors, moved by 10% or more. Searching 26 crossings in all coordinates changed their barriers by about 20% of their mean, and lowered 5 by over 0.1 eV. In a small cell, VASP's HSE06 repeated 172 sums of the two relaxation energies to 0.3% of their mean in the wider gaps, and to 0.5% in the narrower. In one more it ended in another electronic state, and was 55% higher. A barrier that rests on an extended curve is rough. Searching 61 defects again, with three times the random moves, found a lower state at 7 of their 183 stable charges (4%).", "definitions": "Q is the mass-weighted distance along the straight line from the higher charge's minimum (x = 0) to the lower's (x = 1). A charge's relaxation energy is its energy at the other's structure above its own minimum. Its phonon energy is from the cell's curvature along Q about that minimum, and its Huang–Rhys factor counts the phonons in its relaxation. A barrier on the curves is the least classical energy at which the two states meet, with the carrier at its band's edge. Tunnelling or a crossing off the line can make a real activation energy far lower, and a repulsive centre's field adds to it. Marcus's is (released − λ)²/4λ, for the mean relaxation energy λ, where the two are within twofold. A capture is inverted if it releases more than the final charge's relaxation energy. Light's energies are vertical ones, between the level and that band's edge. They're given where they lie in the gap and both charges keep the carrier on the defect, and don't show that it glows. A width is at half height, for a Gaussian. It takes one vibration along the line for all those in the cell, and so is narrower than they would give wherever soft and stiff ones both take part. A cross-section is for direct capture by many phonons alone, into one final structure, and is the coefficient over √(3kT/m), with the density-of-states mass. It leaves out capture through excited or hydrogen-like states, other vibrations, Auger capture and light, so a real one can be far larger. The carrier is taken to be in its band, though many oxides trap holes by themselves. A host's atom between the sites, with an empty site beside it, has sometimes just swung aside by about 1 Å, with its bonds whole. A small v is a vacancy.", "notes_with_values_in_HSE06_unless_they_name_another_method": ["Some of these results are doubtful; see the notes after them."], "band_gap_eV": {"HSE06": 7.82, "DD-r²SCAN": 10.58, "HISS": 8.97, "r²SCAN": 6.61}, "level_above_valence_band_eV": {"HSE06": 5.5, "DD-r²SCAN": 7.07, "HISS": 6.16, "r²SCAN": 4.56}, "distance_between_the_minima_u½Å": {"HSE06": 2.92, "DD-r²SCAN": 3.13, "HISS": 3.01, "r²SCAN": 2.92}, "longest_move_of_an_atom_Å": {"HSE06": 0.24, "DD-r²SCAN": 0.24, "HISS": 0.24, "r²SCAN": 0.25}, "part_of_each_relaxation_energy_from_ions_beyond_the_cell_eV": 0.33, "states": [{"charge": 1, "net_spin_μB": 0, "structure_in_HSE06": "One C lies 0.66 Å from a 4-fold site of Si, with 3 O at 1.27 to 1.28 Å. One P lies on a 4-fold site of Si, with 4 O at 1.46 to 1.57 Å. Those two atoms are 3.72 Å apart.", "relaxation_energy_eV": {"HSE06": 2.61, "DD-r²SCAN": 2.82, "HISS": 2.74, "r²SCAN": 2.52}, "phonon_energy_meV": {"HSE06": 45, "DD-r²SCAN": 44, "HISS": 45, "r²SCAN": 45}, "Huang_Rhys_factor": {"HSE06": 53.0, "DD-r²SCAN": 59.0, "HISS": 56.0, "r²SCAN": 51.0}}, {"charge": 0, "net_spin_μB": 1, "structure_in_HSE06": "One C lies 0.90 Å from a 4-fold site of Si, with 3 O at 1.35 to 1.37 Å. One P lies on a 4-fold site of Si, with 4 O at 1.45 to 1.58 Å. Those two atoms are 4.01 Å apart.", "relaxation_is_a_rough_one_from_an_extended_curve_in": "r²SCAN", "relaxation_energy_eV": {"HSE06": 1.86, "DD-r²SCAN": 2.05, "HISS": 1.95, "r²SCAN": 1.98}, "phonon_energy_meV": {"HSE06": 51, "DD-r²SCAN": 50, "HISS": 51, "r²SCAN": 51}, "Huang_Rhys_factor": {"HSE06": 32.0, "DD-r²SCAN": 37.0, "HISS": 35.0, "r²SCAN": 35.0}}], "electron_capture": {"reaction": "C_Si–P_Si(+1) + e⁻ → C_Si–P_Si(0)", "centre": "attractive", "energy_released_eV": {"HSE06": 2.32, "DD-r²SCAN": 3.51, "HISS": 2.81, "r²SCAN": 2.05}, "barrier_rests_on_an_extended_curve_in": "r²SCAN", "barrier_on_the_curves_eV": {"DD-r²SCAN": "not found, as the level stops moving", "HISS": "not found, as the level stops moving", "r²SCAN": 0.0}, "Marcus's_barrier_eV": {"HSE06": 0.0, "DD-r²SCAN": 0.12, "HISS": 0.02, "r²SCAN": 0.0}, "emitted_light_eV": {"HSE06": 0.46, "DD-r²SCAN": 1.46, "HISS": 0.86}, "its_width_at_0_K_eV": {"DD-r²SCAN": 0.56, "HISS": 0.56}, "absorbed_light_that_frees_the_carrier_eV": {"HSE06": 4.93, "DD-r²SCAN": 6.34, "HISS": 5.55, "r²SCAN": 4.58}, "doubts_on_the_cross_section": "A value over 8.7e-14 cm² passes what s-wave scattering allows at 300 K, so it only shows that the capture is very fast.", "direct_multiphonon_cross_section_at_300_K_cm²": {"HSE06": 3.6e-14, "r²SCAN": 1.6e-13}, "in_HSE06": {"coupling_eV_per_u½Å": 0.024, "coupling_taken_at": "C_Si–P_Si(0)", "Sommerfeld_factor_at_300_K": 25.0, "coefficient_at_300_K_cm³_per_s": 5.9e-07, "cross_section_cm²": {"150 K": 6.7e-14, "450 K": 2.6e-14}, "its_activation_energy_near_300_K_eV": -0.02}}, "hole_capture": {"reaction": "C_Si–P_Si(0) + h⁺ → C_Si–P_Si(+1)", "centre": "neutral", "energy_released_eV": {"HSE06": 5.5, "DD-r²SCAN": 7.07, "HISS": 6.16, "r²SCAN": 4.56}, "Marcus's_barrier_eV": {"HSE06": 1.2, "DD-r²SCAN": 2.19, "HISS": 1.56, "r²SCAN": 0.59}, "emitted_light_eV": {"HSE06": 2.9, "DD-r²SCAN": 4.24, "HISS": 3.43, "r²SCAN": 2.03}, "its_width_at_0_K_eV": {"HSE06": 0.89, "DD-r²SCAN": 0.91, "HISS": 0.91, "r²SCAN": 0.86}, "absorbed_light_that_frees_the_carrier_eV": {"HSE06": 7.36, "DD-r²SCAN": 9.12, "HISS": 8.11}, "direct_multiphonon_cross_section_at_300_K_cm²": {"HSE06": 3.3e-24, "DD-r²SCAN": "under 1e-24", "HISS": "under 1e-24", "r²SCAN": 1.7e-20}, "in_HSE06": {"coupling_eV_per_u½Å": 0.006, "coupling_taken_at": "C_Si–P_Si(+1)", "Sommerfeld_factor_at_300_K": 1.0, "coefficient_at_300_K_cm³_per_s": 1.9e-17, "cross_section_cm²": {"150 K": "under 1e-24", "450 K": 2.6e-23}, "its_activation_energy_near_300_K_eV": 0.1}}, "agreement_between_methods": {"the_level_lies": {"in the gap's upper half": "HSE06, DD-r²SCAN, HISS and r²SCAN"}, "the_lower_barrier_on_the_curves_is": {"the electron's": "HSE06 and r²SCAN"}, "the_electron's_capture_is": {"inverted": "HSE06, DD-r²SCAN, HISS and r²SCAN"}, "the_hole's_capture_is": {"inverted": "HSE06, DD-r²SCAN, HISS and r²SCAN"}, "range_of_λ_among_the_hybrids_as_percent_of_its_mean": 9}, "atoms_in_HSE06": {"orbital_that_takes_the_carrier": "By Löwdin's projections at x = 0.5 and one k-point, which can make like atoms differ, it has 56% on C1 (mostly p), 11% on O2 (mostly p), 11% on O3 (mostly p) and 10% on O1 (mostly p), and 0% on the half of the atoms that is furthest from the defect.", "bonds_and_near_distances_that_change_most_Å_from_+1_to_0": ["O3–C1 1.281 → 1.366", "Si3–O1 1.691 → 1.610", "O2–C1 1.274 → 1.354", "O1–C1 1.269 → 1.346", "Si2–O2 1.700 → 1.624", "Si1–O3 1.699 → 1.632"], "columns": "atom | place at x = 0, in Å from the defect's middle | move to x = 1, in Å | moments at x = 0 and 1, in μB | Bader charges likewise", "nearest_atoms": ["C1 | -0.89 -1.16 1.15 | -0.17 -0.07 0.17 | 0.00 0.55 | 2.52 1.81", "P1 | 0.89 1.16 -1.15 | 0.04 0.01 -0.06 | 0.00 0.00 | 3.91 3.90", "O1 | -1.41 -1.92 0.27 | -0.05 0.10 -0.10 | 0.00 0.11 | -1.43 -1.46", "O2 | -1.49 -0.07 1.40 | 0.11 0.15 -0.07 | 0.00 0.11 | -1.40 -1.44", "O3 | 0.12 -1.50 1.85 | 0.10 0.02 -0.12 | 0.00 0.12 | -1.41 -1.42", "O4 | 0.43 -0.12 -0.63 | 0.11 -0.05 -0.18 | 0.00 0.00 | -1.53 -1.52", "O5 | 2.32 1.09 -1.75 | 0.05 0.14 -0.05 | 0.00 0.00 | -1.65 -1.65", "O6 | 0.95 2.28 -0.06 | 0.00 -0.04 0.00 | 0.00 0.00 | -1.64 -1.64", "O7 | -0.02 1.76 -2.27 | 0.01 0.05 -0.03 | 0.00 0.00 | -1.64 -1.64", "Si1 | 0.84 -2.90 2.48 | -0.03 0.08 -0.04 | 0.00 0.02 | 3.35 3.34", "Si2 | -1.52 1.24 2.48 | 0.00 0.01 -0.03 | 0.00 0.02 | 3.35 3.35", "Si3 | -1.50 -3.01 -1.02 | 0.01 0.06 0.04 | 0.00 0.02 | 3.35 3.35"]}, "curves_in_HSE06": {"columns": "x | Q in u½Å | the cell's energy in eV above its own minimum, of C_Si–P_Si(+1) | of C_Si–P_Si(0). Brackets mark a point that the curve leaves out, as one charge's electrons are changing their state there or before it, and a dash one that wasn't obtained.", "points": ["-1.15 | -3.37 | 2.600 | (3.788)", "-0.84 | -2.46 | 1.397 | 2.816", "-0.54 | -1.59 | 0.593 | 2.227", "-0.25 | -0.74 | 0.132 | 1.846", "0.00 | 0.00 | 0.000 | 1.524", "0.25 | 0.73 | 0.135 | 1.074", "0.50 | 1.46 | 0.551 | 0.565", "0.75 | 2.19 | 1.264 | 0.158", "1.00 | 2.92 | 2.273 | 0.000", "1.24 | 3.63 | 3.508 | 0.163", "1.46 | 4.27 | 4.814 | 0.603", "1.70 | 4.97 | 6.385 | 1.392", "1.96 | 5.73 | 8.195 | 2.578"]}, "host_crystal": {"primitive_cell_Å": ["4.9192 0.0000 0.0000", "-2.4596 4.2602 0.0000", "0.0000 0.0000 5.4160"], "supercell_matrix": [[-2, 1, 0], [-2, -3, 0], [2, 1, 2]], "nearest_image_Å": 13, "means_over_directions_in_r²SCAN": {"optical_permittivity": 2.4, "static_permittivity": 4.5, "mean_longitudinal_optical_phonon_meV": 124}, "masses_of_one_band_and_valley_in_HSE06": {"electron": {"density_of_states": 0.49, "harmonic_mean": 0.49}, "hole": {"density_of_states": 4.2, "harmonic_mean": 3.0}}}, "notes_on_the_results": {"notes_with_values_in_HSE06_unless_they_name_another_method": ["C_Si–P_Si(0) is never the lowest charge (a negative U), by at least 0.01 eV: +1 and -1 are equal at 5.50 eV from the valence band's edge.", "In DD-r²SCAN and HISS the level stops moving along the line before it reaches the conduction band. An excited state, which an extended curve may follow, or other motions could still take it there, so this doesn't show that electrons are captured slowly.", "A level that involves a strongly relaxed state can depend on the cell. "]}, "run_times": ["HSE06 relaxation and search for lower electronic states in our DFT code, 3 runs (144 atoms): 19 to 28 s each on one H100.", "HSE06 in our DFT code: both charges' relaxations, the points of both curves, and the searches for lower electronic states (144 atoms): 128 s on one H100.", "HSE06 relaxation of the perfect supercell, and band edges in the primitive cell, in our DFT code (144 atoms): 15 s on one H200.", "HSE06 electron–phonon couplings with the band edges in our DFT code (144 atoms): 107 s on one H100.", "DD-r²SCAN in our DFT code: both charges' relaxations, the points of both curves, and the searches for lower electronic states (144 atoms): 183 s on one H100.", "DD-r²SCAN relaxation of the perfect supercell, and band edges in the primitive cell, in our DFT code (144 atoms): 14 s on one H200.", "HISS in our DFT code: both charges' relaxations, the points of both curves, and the searches for lower electronic states (144 atoms): 172 s on one H100.", "HISS relaxation of the perfect supercell, and band edges in the primitive cell, in our DFT code (144 atoms): 24 s on one H200.", "r²SCAN in our DFT code: both charges' relaxations, the points of both curves, and the searches for lower electronic states (144 atoms): 536 s on 32 vCPUs (AMD EPYC 9755).", "r²SCAN relaxation of the perfect supercell, and band edges in the primitive cell, in our DFT code (144 atoms): 10 s on 32 vCPUs (AMD EPYC)."]}